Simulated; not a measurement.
{"formula": "Rb2CoSe2", "space_group": "Ibam", "property": "magnetic ground state among collinear orders", "method": {"name": "r²SCAN+rVV10", "program": "dft", "known_error": "On insulators without a U in our tests, it told rightly whether a magnet has a net moment or is an antiferromagnet in 124 of 135, missed measured ordered moments by 0.4 μB on average, and gave an order to 9 of 22 that really have none. Its competing phases and elements may have used one too. Put on one zero, their energies agreed within 0.13 meV per atom in nine of ten, but about one magnetic run in fifty ended in another state."}, "notes": ["The moments are spins alone, and a site's is that within a sphere whose radius is about 0.4 of its atom's shortest bond.", "Without a U, the gap in r²SCAN+rVV10 of a compound with moments on an open d shell can be several times too narrow."], "caution": "Some of these results are doubtful; see the notes after them.", "values": {"magnetic_order": "antiferromagnetic", "kind_of_order_is_decided_in_this_method": true, "net_moment_μB_per_formula_unit": 0.0, "site_moments_μB": {"Co": [2.3, -2.3]}, "list_of_orders": [{"order": "the ground state's order (spins opposed in all of the Co–Co pairs at 3.22 Å, none at 7.10 Å and all at 7.68 Å)", "energy_meV_per_magnetic_atom": -95}, {"order": "spins opposed in all of the Co–Co pairs at 3.22 Å, all at 7.10 Å and half at 7.68 Å", "energy_meV_per_magnetic_atom": -95}, {"order": "spins opposed in all of the Co–Co pairs at 3.22 Å, none at 7.10 Å and none at 7.68 Å", "energy_meV_per_magnetic_atom": -95}, {"order": "spins opposed in half of the Co–Co pairs at 3.22 Å, none at 7.10 Å and half at 7.68 Å", "energy_meV_per_magnetic_atom": -51}, {"order": "parallel spins", "energy_meV_per_magnetic_atom": 0}]}, "structure": {"cell": {"a": 7.102, "b": 13.575, "c": 6.419}, "sites": [["Rb", "8j", 0.166, 0.3538, 0], ["Co", "4a", 0, 0, 0.25], ["Se", "8j", 0.1782, 0.099, 0]], "relaxed_in": "r²SCAN+rVV10", "starting_structure": "a calculated one from the Materials Project"}, "ground_state": {"method": "r²SCAN+rVV10", "program": "dft", "energy_above_hull_meV_per_atom": 0}, "notes_on_the_results": {"notes": ["By their coarse meshes of k-points, the list's energies can be several meV off.", "Spins are opposed in all of the Co–Co pairs at 3.21 Å. The spins form alternating (011) layers, 2.9 Å apart.", "This is the lowest state found from nine collinear starts. The list's distances and energies, per Co, are from rougher runs with fewer k-points, on the structure relaxed from parallel spins. With the two compared states relaxed and with the full k-points, this state lies 100 meV per Co below parallel spins. The list leaves out further states, from −51 up."]}}